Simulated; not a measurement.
{"formula": "BaMgBiF", "space_group": "P4/nmm", "property": "point defect", "of": {"defect": "Ba on Mg's site"}, "method": {"name": "HSE06 supercell at one k-point, with the atoms held where r²SCAN+rVV10 left them after a search in PBEsol, and corrected for its size", "program": "VASP 6.6.1, with our DFT code for the band gap and the permittivities, and pydefect 0.10.1 for the correction"}, "notes": ["Charges from +2 to −2 were calculated, in a supercell of 48 atoms whose images lie 10.4 Å apart. There, at one mean-value k-point, away from Γ, VASP relaxed 15 defect structures with PBEsol, and then, with r²SCAN+rVV10, the best at each charge that the defect held. A relaxation stops, often at its first step in the second functional, once it is predicted to gain under 4 meV more in the first or 8 meV in the second, and that gain is counted. One that runs out of steps may have up to 50 meV left. The size correction (after Kumagai and Oba) uses a static permittivity of 14.4 to 15.7 by axis.", "An electron that might trap itself beside it wasn't sought. Only the nearest neighbours are listed, so longer bonds may be left out.", "The remaining notes are on the crystal's structure and ground state.", "Without spin–orbit coupling, the gap in r²SCAN+rVV10 of a compound of Pb, Bi or Po can be far wider than the real one, as it is in PbTe and Bi₂Te₃.", "With spin–orbit coupling a gap in r²SCAN+rVV10 is usually too narrow, so it needn't be nearer the real one than the gap without."], "structure": {"origin_choice": 2, "cell": {"a": 4.656, "c": 9.748}, "sites": [["Ba", "2c", 0.25, 0.25, 0.3655], ["Mg", "2a", 0.75, 0.25, 0], ["Bi", "2c", 0.25, 0.25, 0.8156], ["F", "2b", 0.75, 0.25, 0.5]], "relaxed_in": "r²SCAN+rVV10", "starting_structure": "a calculated one, made by putting other elements into a structure from the Materials Project or the Crystallography Open Database and relaxing it with the learned potential PET-OMat"}, "values": {"host_band_gap_eV": 1.5, "stable_charges": [0], "transition_levels": []}, "ground_state": {"method": "r²SCAN+rVV10", "program": "our DFT code", "energy_above_hull_meV_per_atom": 0, "magnetic_order": "none"}, "notes_on_the_results": {"notes": ["VASP then ran HSE06 on two of the defect's structures and on the perfect cell, with the atoms held. Those are the states that were stable in r²SCAN or might become so, and the hybrid hasn't tested any other charge. The valence-band top is the perfect cell's highest level, moved by r²SCAN's step from its k-point to the true top, and the gap of 1.5 eV is HSE06's by our DFT code. These values leave out spin–orbit coupling, which narrows the ground state's gap by 0.56 eV.", "The defect is neutral at every Fermi level, with no level found in the gap. No positive state was found to be stable in the gap. No negative state was found to be stable in the gap (though the crossing (0/−1) lies only 0.30 eV inside the conduction band).", "Counting from the valence-band top, the study from r²SCAN+rVV10's energies, in the same gap, has no level in the gap.", "At a charge of 0, it has 4 Bi at 3.18 to 3.22 Å and 4 Mg at 3.42 Å, where Mg had 4 Bi at 2.94 Å and 4 Mg at 3.29 Å."], "on_the_method": {"known_error": "This sort of defect wasn't checked systematically, but donors' levels deeper than 0.1 eV were 0.3 eV from measured ones on average, and anion vacancies' 0.5 eV."}}, "run_times": {"this_property": ["Our DFT code, r²SCAN single point, 2 runs (8 atoms): 9 s (75 k-points) and 16 s (192 k-points) on 4 vCPUs (AMD EPYC).", "Our DFT code, r²SCAN single point with band energies, 2 runs (8 atoms, 75 k-points): 7 s (bands at 3 k-points) and 25 s (bands at 58 k-points) on 4 vCPUs (AMD EPYC).", "Our DFT code, HSE06 single point (8 atoms, 64 k-points): 24 s on 16 vCPUs (AMD EPYC).", "Our DFT code, r²SCAN single point with band energies (8 atoms, 147 k-points, bands at 4 k-points): 11 s on 4 vCPUs (AMD EPYC).", "Our DFT code, r²SCAN DFPT Γ-point phonons, permittivity and Born charges with their ground state (8 atoms, 100 k-points, 500-point k-mesh for the density and further k-points of its own for the field's response): 59 s on 16 vCPUs (AMD EPYC).", "pydefect, finite-size charge corrections, 18 runs: 2 to 4 s each on 4 vCPUs, summing to 42 s.", "Its runs, timed or not, include those on the perfect crystal, and the semilocal search for the defect's structures."]}}